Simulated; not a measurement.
{"formula": "Cs2ZnSn3Se8", "space_group": "P2_12_12_1", "property": "relaxed structure and ground state", "method": {"name": "optB86b-vdW", "program": "VASP 6.6.1", "in_general": "The crystal is relaxed with density functional theory in VASP, a plane-wave PAW code, using optB86b-vdW, a nonlocal van der Waals functional, with spin. DFT starts from a learned potential's guess (PET-MAD or PET-OMat) where that lies near the starting structure, and from the starting structure too where the guess goes far. A few collinear magnetic orders are tried wherever a moment survives, and the relaxation keeps the starting symmetry unless such an order lowers it. All this is at 0 K, for perfectly ordered crystals, without zero-point energy, spin–orbit coupling or a Hubbard U. VASP gives the energies, forces and stresses, and our own optimiser moves the atoms and the cell, with the stress corrected for the finite cutoff."}, "values": {"volume_Å3_per_atom": 32.26, "density_g_per_cm3": 4.85, "formation_energy_eV_per_atom": -0.675, "band_gap_eV": 0.96, "least_direct_gap_eV": 0.96, "magnetic_order": "none"}, "structure": {"cell": {"a": 7.83, "b": 12.516, "c": 18.435}, "sites": [["Cs", "4a", 0.2181, 0.1812, 0.1575], ["Cs", "4a", 0.2491, 0.1199, 0.5513], ["Zn", "4a", 0.0136, 1.0001, 0.345], ["Sn", "4a", 0.0011, 0.4878, 0.6503], ["Sn", "4a", 0.2214, 0.4252, 0.9846], ["Sn", "4a", 0.2438, 0.4416, 0.3205], ["Se", "4a", 0.0114, 0.1243, 0.9575], ["Se", "4a", 0.0158, 0.1258, 0.7431], ["Se", "4a", 0.0387, 0.8891, 0.2328], ["Se", "4a", 0.0458, 0.8739, 0.4486], ["Se", "4a", 0.231, 0.6244, 0.1571], ["Se", "4a", 0.2245, 0.3565, 0.8517], ["Se", "4a", 0.2372, 0.6278, 0.9539], ["Se", "4a", 0.2455, 0.1358, 0.3513]], "relaxed_in": "optB86b-vdW", "starting_structure": "a measured one from the Crystallography Open Database", "before_relaxation": {"space_group": "P2_12_12_1", "cell": {"a": 7.815, "b": 12.653, "c": 18.375}, "sites": [["Cs", "4a", 0.2308, 0.1818, 0.1561], ["Cs", "4a", 0.2489, 0.1285, 0.5534], ["Zn", "4a", 0.015, 0.9987, 0.3469], ["Sn", "4a", 0.0018, 0.4866, 0.6508], ["Sn", "4a", 0.2285, 0.4298, 0.9851], ["Sn", "4a", 0.2385, 0.4483, 0.3186], ["Se", "4a", 0.0099, 0.1189, 0.9552], ["Se", "4a", 0.0125, 0.1146, 0.7405], ["Se", "4a", 0.0327, 0.8893, 0.2356], ["Se", "4a", 0.0377, 0.8777, 0.4527], ["Se", "4a", 0.2321, 0.62, 0.1561], ["Se", "4a", 0.2399, 0.357, 0.8555], ["Se", "4a", 0.2422, 0.6245, 0.9492], ["Se", "4a", 0.2482, 0.1313, 0.3517]]}}, "measured": ["Measured at an unlisted temperature: a = 7.815 Å, b = 12.653 Å and c = 18.375 Å (Morris et al., Chemistry of Materials, 2013; COD 4001812). The relaxed volume is 0.6% smaller. In the measured cell, the relaxed fractional coordinates put every atom within 0.16 Å of its measured place."], "notes_on_the_results": {"notes": ["Relaxed Cs₂ZnSn₃Se₈: space group P2_12_12_1, 56 atoms in the primitive cell, 32.26 Å³ per atom, 4.85 g/cm³", "Neighbours: Cs1 has 10 Se at 3.62 to 4.33 Å and 1 Cs at 4.25 Å [1 more Se at 4.65 Å]. Cs2 has 9 Se at 3.63 to 4.02 Å. Zn has 4 Se (1 at 2.47, 2 at 2.49 and 1 at 2.50 Å) [ZnSe₄ tetrahedron, angles 98 to 119°]. Sn1, Sn2 and Sn3 have 4 Se at 2.51 to 2.62 Å [SnSe₄ tetrahedron, angles 96 to 118°]. Se1 and Se7 have 2 Sn at 2.58 to 2.62 Å (83 to 97° apart) and 3 Cs at 3.63 to 4.09 Å. Se2 and Se6 have 2 Sn at 2.57 to 2.62 Å (84 to 95° apart) and 2 Cs at 3.82 to 4.00 Å. Se3 and Se4 have 1 Zn at 2.49 to 2.50 Å, 1 Sn at 2.51 Å (Zn–Se–Sn 96 to 97°) and 3 Cs at 3.73 to 4.33 Å. Se5 has 1 Zn at 2.47 Å, 1 Sn at 2.53 Å (Zn–Se–Sn 107°) and 1 Cs at 3.75 Å. Se8 has 1 Zn at 2.49 Å, 1 Sn at 2.53 Å (Zn–Se–Sn 99°) and 2 Cs at 3.62 and 3.69 Å. The shortest Sn–Sn distance is 3.46 Å and Zn–Sn 3.73 Å.", "DFT ends in this structure both from the starting structure and from a learned potential's guess.", "Formation energy: −0.675 eV per atom, from bcc Cs (space group Im-3m), hcp Zn (space group P6_3/mmc), white Sn (space group I4_1/amd; optB86b-vdW puts this form 23 meV per atom lower than grey Sn) and trigonal Se (space group P3_121).", "Magnetism: no moments survive from a start with parallel spins.", "Band gap (optB86b-vdW): 0.96 eV, direct, at Γ."]}, "run_times": {"this_calculation": ["The learned potential PET-MAD, first guess at the structure, which DFT may not use (56 atoms): 26 s on 4 vCPUs (AMD EPYC).", "VASP, optB86b-vdW single point, 5 runs (56 atoms): from 12 min (4 k-points, spin-polarised, light settings) to 48 min (16 k-points) on 32 vCPUs, summing to 2.1 h.", "The learned potential PET-OMat, finite-difference Hessian to precondition DFT's relaxation, 4 runs (56 atoms): 16 to 25 s each on 4 vCPUs, summing to 85 s.", "VASP, optB86b-vdW relaxation, 4 runs (56 atoms): from 27 min (4 k-points, 3 steps) to 51 min (8 k-points, 3 steps) on 32 vCPUs (AMD EPYC), summing to 2.6 h.", "VASP, optB86b-vdW single point with band energies (56 atoms, 12 k-points, bands at 43 k-points): 92 min on 32 vCPUs (AMD EPYC).", "Together these used 198 vCPU-hours."]}}